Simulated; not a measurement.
{"formula": "Sc2Mg2Pd3", "space_group": "R-3m", "property": "Bader charges", "method": {"name": "r²SCAN, with Bader's analysis of the density", "program": "our DFT code", "known_error": "In our tests on over 100 crystals, our DFT code's and VASP's mean charges of an element differed by 0.01 e in the median, and by about 0.3 e at most, in perchlorates, where our DFT code's match a calculation with all the electrons."}, "notes": ["Sites are numbered by element in the order of the structure's list, and are given only where an element's atoms differ by 0.05 e or more.", "A Bader charge is not an oxidation state: in a salt it's usually smaller, and in an alloy it also counts how the atoms share the space.", "Our own script averages the atoms' charges, and gives any maximum of the density on a bond between two like atoms of a non-metal or metalloid to those atoms.", "Electrons between the atoms, as in an electride, count as an atom's unless the density has a maximum there."], "structure": {"cell": {"a": 4.607, "c": 21.401}, "sites": [["Sc", "6c", 0, 0, 0.3834], ["Mg", "6c", 0, 0, 0.1305], ["Pd", "3a", 0, 0, 0], ["Pd", "6c", 0, 0, 0.2565]], "relaxed_in": "r²SCAN", "starting_structure": "a calculated one from the Alexandria database"}, "values": {"mean_charges_e": {"Sc": 1.58, "Mg": 1.46, "Pd": -2.02}, "charges_of_unlike_sites_e": {"Pd1": -1.49, "Pd2": -2.29}, "mean_basin_volumes_Å3": {"Sc": 11.4, "Mg": 7.6, "Pd": 31.0}}, "ground_state": {"method": "r²SCAN", "program": "our DFT code", "energy_above_hull_meV_per_atom": 18, "magnetic_order": "none"}, "run_times": {"this_property": ["Our DFT code, r²SCAN single point with Bader charges (7 atoms, 864 k-points): 17 s on 4 vCPUs (AMD EPYC)."]}}